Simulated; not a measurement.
{"material": "A free film of antipolar orthorhombic (Pbca) ZrO2 with (100) faces, 6 layers of cations thick, at its crystal's own lattice, with 1 × (3 O replaced by 2 N) on each face of the cell", "series": ["A free film of antipolar orthorhombic (Pbca) ZrO2 with (100) faces, 6 layers of cations thick, at its crystal's own lattice, with both faces ended alike. What changes is the ending.", "A free film of ZrO2 with faces that come from the fluorite cube's {100}, 6 layers of cations thick, at its crystal's own lattice, with 1 × (3 O replaced by 2 N) on each face of the cell. What changes is the phase and its face.", "A free film of a compound in the phase antipolar orthorhombic (Pbca) with (100) faces, 6 layers of cations thick, at its crystal's own lattice, with 1 × (3 O replaced by 2 N) on each face of the cell. What changes is the compound."], "method": "Plane-wave PAW DFT in VASP 6.6.1, with static nuclei and a 600 eV cutoff, on a neutral periodic film of Zr12O18N4 with 14 Å of vacuum and a dipole correction. It was cut from the crystal's r²SCAN+rVV10 structure (indexed on a cell of 10.068, 5.263 and 5.085 Å at 90.0°, 90.0° and 90.0°), with a face of 5.085 × 5.263 Å at 90.0°. Energies are on a 2×2 k-mesh that is shifted off Γ. Levels are on a 2×2 one with Γ, which can miss a band's edge, and so are HSE06's energies, as differences from r²SCAN+rVV10's. One-shot HSE06 is HSE06's energy and levels on r²SCAN+rVV10's orbitals, without self-consistency. There is no vibrational energy, substrate or electrode. The learned potential PET-MAD, with an electrostatic term of ours, relaxed 529 arrangements of a face on 1 cut of the crystal, with the inside held, and then 48 whole films. It also relaxed 7 starts made from the forms that like films take at another thickness or strain, in a smaller cell or in a like compound. With steps from PET-MAD, r²SCAN+rVV10 relaxed 4 structures, and this is the lowest that keeps the phase. The others ended +0.03, +0.15 and +0.17 eV from it. No larger cell was searched, and no other phase unless this film or a like one fell into it. Every atom was free, with no symmetry. The other functionals' values are single points on that structure and on its crystal's. By our own marks, a film keeps its phase if at most a twentieth of its middle layers' bonds break, as few are new, and as vectors they lie within 0.35 Å of the crystal's on average. A bond that moves by over 1.2 Å counts as broken.", "known_errors": ["We have no measured energy for this sort of ending.", "The crystals' ionisation energies in HSE06, one-shot or self-consistent, against 9 from photoemission on oxides and GaN: 7% off on average (our mark is 10%), and 3 are too large in size; the changes between them are 71% off (mark 50%), and 24 of 27 go the right way. This missed our marks.", "A search with twice the effort, from another seed, found a lower form, by over 0.02 J/m², in 3 of 34 films with an ending or moved ions that keep their phase. The largest gain was 0.09 J/m², or 8% of their mean surface energy.", "The records give the forms so found, but a film with no such start may have missed as much.", "In PBEsol, Quantum ESPRESSO's energies for each area differ from VASP's by 1.1% on average, in 82 of our bare films.", "On average over the 319 of our bare ZrO2 films that had both, one-shot HSE06 differs from self-consistent HSE06 by 0.2% in the energy for each area, +0.05 eV (+0.6%) in the ionisation energy and +0.12 eV (+2.4%) in the gap."], "doubts": ["Some of these results are doubtful; see the notes after them."], "thickness_at_the_crystal's_density_nm": 1.51, "r²SCAN+rVV10_phase": "Of the 40 bonds that its middle has as cut, it has broken 0, and it has made 0 new. As vectors they lie 0.06 Å from the crystal's. The coordination there is 6.8. So it keeps its phase.", "energies": {"about": "The film's energy over that of its crystal and the gases, for the area of its two faces, so it's their mean. The cell takes up 4 NH3 and gives off 6 H2O, as free molecules at 0 K.", "surface_energy_J_per_m2": {"r²SCAN+rVV10": 5.139, "r²SCAN": 4.851, "PBEsol": 4.362, "LDA": 4.796, "one-shot HSE06": 4.444, "HSE06": 4.445, "spread_as_percent_of_the_main_value": 15}, "the_compound's_usual_phase": "monoclinic (P2₁/c)", "the_film's_energy_over_that_phase's_crystal_and_the_gases_meV_per_cation": {"r²SCAN+rVV10": 1451.6, "r²SCAN": 1390.3, "PBEsol": 1255.4, "LDA": 1361.7, "one-shot HSE06": 1291.8, "HSE06": 1292.7}, "its_own_crystal's_part_of_that_meV_per_cation": {"r²SCAN+rVV10": 21.0, "r²SCAN": 39.8, "PBEsol": 41.0, "LDA": 26.4, "one-shot HSE06": 54.5, "HSE06": 55.1}, "coverage": "3.74 × (3 O replaced by 2 N) per nm²", "energy_of_the_change_from_the_bare_film_eV": {"for": "each (3 O replaced by 2 N)", "r²SCAN+rVV10": 5.046, "r²SCAN": 4.966, "PBEsol": 4.403, "LDA": 4.756, "one-shot HSE06": 4.492, "HSE06": 4.499, "methods_agree_on_the_sign": "yes"}}, "r²SCAN+rVV10_stress": {"about": "The film's stress beyond its crystal's, as the mean of its two faces. It's positive where a face would shrink, and x is along the cell's first axis.", "surface_stress_N_per_m": {"xx": -5.46, "yy": -4.28, "xy": -2.94}}, "levels_eV": {"the_top's_vacuum_over_the_bottom's": {"r²SCAN+rVV10": 0.0, "r²SCAN": 0.0, "PBEsol": 0.0, "LDA": 0.0, "HSE06": 0.0}, "about_the_edges": "Against the vacuum beside each face. The film's own edges are its last filled and first empty levels, wherever in the film they lie. The crystal's edges are those of the bulk, placed by the mean potential at the middle layers' cations, so they leave out surface states and confinement.", "the_film's_own_edges": {"r²SCAN+rVV10": {"top": {"ionisation_energy": 5.33, "electron_affinity": 2.63}, "bottom": {"ionisation_energy": 5.33, "electron_affinity": 2.63}, "gap": 2.7}, "one-shot HSE06": {"top": {"ionisation_energy": 5.84, "electron_affinity": 2.33}, "bottom": {"ionisation_energy": 5.83, "electron_affinity": 2.33}, "gap": 3.51}, "HSE06": {"top": {"ionisation_energy": 5.75, "electron_affinity": 2.32}, "bottom": {"ionisation_energy": 5.75, "electron_affinity": 2.31}, "gap": 3.43}}, "the_crystal's_edges": {"r²SCAN+rVV10": {"top": {"ionisation_energy": 6.13, "electron_affinity": 1.78}, "bottom": {"ionisation_energy": 6.13, "electron_affinity": 1.77}, "gap": 4.35}, "one-shot HSE06": {"top": {"ionisation_energy": 6.88, "electron_affinity": 1.31}, "bottom": {"ionisation_energy": 6.88, "electron_affinity": 1.31}, "gap": 5.57}, "HSE06": {"top": {"ionisation_energy": 6.73, "electron_affinity": 1.25}, "bottom": {"ionisation_energy": 6.73, "electron_affinity": 1.25}, "gap": 5.48}}, "change_in_the_crystal's_ionisation_energy_from_the_bare_film_as_the_faces'_mean": {"r²SCAN+rVV10": -1.64, "one-shot HSE06": -1.64, "HSE06": -1.8, "methods_agree_on_the_sign": "yes"}}, "r²SCAN+rVV10_structure": {"about": "Coordinations are Hoppe's effective ones, with their weighted bond lengths. An anion's charge is Bader's, with its hydrogens'. A face's anions are those down to 1.2 Å under its outer layer of cations.", "space_group_within_0.05_A": "P-1", "its_cut_leaves_two_like_faces": true, "the_crystal": {"coordination": 6.8, "bond_A": 2.151, "bader_charge_e": 2.68, "anions": ["8 O on 3 cations at 2.12 Å, -1.33 e", "8 O on 4 cations at 2.19 Å, -1.35 e"]}, "layers_of_cations_from_the_top": {"coordination": [4.8, 6.5, 6.8, 6.8, 6.5, 4.8], "bond_A": [2.05, 2.165, 2.15, 2.15, 2.165, 2.05], "bader_charge_e": [2.4, 2.59, 2.68, 2.68, 2.59, 2.4]}, "spacings_between_them_A": [2.122, 2.7, 2.319, 2.7, 2.122], "their_changes_from_the_crystal's_percent": [-8.7, -0.3, -0.2, -0.3, -8.7], "each_face's_anions_and_any_foreign_ones_inside": {"top": ["1 N on 4 cations at 2.12 Å, -1.68 e", "1 O on 2 cations at 2.03 Å, -1.31 e", "2 O on 4 cations at 2.20 Å, -1.38 e"], "bottom": ["1 N on 4 cations at 2.12 Å, -1.68 e", "1 O on 2 cations at 2.03 Å, -1.31 e", "2 O on 4 cations at 2.20 Å, -1.38 e"], "inside": ["2 N on 4 cations at 2.09 Å, -1.56 e"]}, "cell_A": [[5.085, 0.0, 0.0], [0.0, 5.263, 0.0], [0.0, 0.0, 28.6]], "fractional_positions": {"O": "0.5061 0.2505 0.7553; 0.9980 0.7387 0.6903; 0.4981 0.7566 0.6839; 0.8589 0.8790 0.6036; 0.3537 0.6208 0.6030; 0.8694 0.3714 0.5740; 0.3603 0.1169 0.5715; 0.0024 0.7594 0.5083; 0.5014 0.7365 0.5082; 0.4995 0.2606 0.4918; 0.9985 0.2377 0.4917; 0.6406 0.8801 0.4285; 0.1316 0.6256 0.4260; 0.6472 0.3761 0.3970; 0.1421 0.1179 0.3964; 0.5031 0.2404 0.3161; 0.0031 0.2584 0.3097; 0.4949 0.7465 0.2447", "Zr": "0.7258 0.0454 0.7094; 0.2864 0.4511 0.7089; 0.7665 0.5265 0.6360; 0.2395 0.9696 0.6340; 0.2471 0.4650 0.5409; 0.7452 0.0306 0.5402; 0.2557 0.9666 0.4598; 0.7539 0.5322 0.4591; 0.7616 0.0274 0.3660; 0.2346 0.4706 0.3640; 0.7147 0.5461 0.2911; 0.2752 0.9518 0.2906", "N": "0.0049 0.2479 0.6761; 0.5058 0.2457 0.6630; 0.4952 0.7513 0.3371; 0.9962 0.7492 0.3239"}}, "notes_on_the_results": {"doubts": ["The bare film that its change counts from is only metastable, 0.33 J/m² over one that has left the phase, in r²SCAN+rVV10."]}, "run_times": ["a crystal's r²SCAN+rVV10 relaxation in VASP, with steps from PET-MAD, 2 runs (12 to 24 atoms): 274 to 554 s each on 16 vCPUs (AMD EPYC).", "a search of the faces with the learned potential PET-MAD, 5 runs (34 to 36 atoms): 104 to 404 s each on 16 vCPUs (AMD EPYC, Intel Xeon).", "a film's r²SCAN+rVV10 relaxation in VASP, with steps from PET-MAD, 8 runs (34 to 36 atoms): 351 to 1,278 s each on 16 vCPUs (AMD EPYC, Intel Xeon).", "relaxations with the learned potential PET-MAD, 9 runs (34 to 36 atoms): 20 to 71 s each on 8 vCPUs (AMD EPYC, Intel Xeon).", "a film's single points in VASP, in r²SCAN+rVV10, r²SCAN, PBEsol and the LDA, with Bader's charges by critic2, 2 runs (34 to 36 atoms): 660 to 702 s each on 16 vCPUs (AMD EPYC).", "a film's one-shot HSE06 single point in VASP, after one in r²SCAN+rVV10, 2 runs (34 to 36 atoms): 423 to 485 s each on 16 vCPUs (AMD EPYC).", "a film's HSE06 single point in VASP, after one in r²SCAN+rVV10, 2 runs (34 to 36 atoms): 2,006 to 2,275 s each on 32 vCPUs (AMD EPYC, Intel Xeon).", "a crystal's single points in VASP, in r²SCAN+rVV10, r²SCAN, PBEsol and the LDA, with Bader's charges by critic2 (24 atoms): 333 s on 8 vCPUs (AMD EPYC).", "a crystal's one-shot HSE06 single point in VASP, after one in r²SCAN+rVV10, 2 runs (24 atoms): 216 to 330 s each on 16 vCPUs (AMD EPYC).", "a crystal's HSE06 single point in VASP, after one in r²SCAN+rVV10, 3 runs (12 to 24 atoms): 1,148 to 4,087 s each on 32 vCPUs (AMD EPYC).", "a crystal's single points in VASP, in r²SCAN+rVV10, r²SCAN, PBEsol and the LDA, with Bader's charges by critic2, 2 runs (12 to 24 atoms): 179 to 523 s each on 16 vCPUs (AMD EPYC).", "a crystal's one-shot HSE06 single point in VASP, after one in r²SCAN+rVV10 (12 atoms): 197 s on 8 vCPUs (AMD EPYC).", "a molecule's r²SCAN+rVV10 relaxation in VASP, and its single points in the other functionals, 2 runs (3 to 4 atoms): 344 to 457 s each on 16 vCPUs (AMD EPYC, Intel Xeon)."]}